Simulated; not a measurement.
{"formula": "C24H24FeN6O2S2", "space_group": "P-1", "property": "electric field gradients and quadrupole couplings", "method": {"name": "r²SCAN+rVV10", "program": "dft", "known_error": "In our tests on 74 crystals, none a known magnet or with a U, 83 quadrupole couplings lay typically 10% from the measured ones, but small ones can be far off, and in four salts with nearly degenerate d orbitals Fe's Mössbauer splittings were mostly 1.6 to 3 times too large."}, "notes": ["The gradients are for atoms at rest. Vzz is the tensor's principal value of largest size. A coupling is the size of eQVzz/h, for the isotope's tabulated quadrupole moment Q (Stone, IAEA, INDC(NDS)-0833, 2021). A site's number counts its element's sites in the structure's order.", "The gradients are those of the magnetic state, whose order, uneven filling of the orbitals or slight distortion can give a site a gradient or an asymmetry that the structure's symmetry forbids. Where it makes a site's atoms differ, the largest is given. An NQR line leaves out the hyperfine field of that order, which would split it.", "Our tests had no ²H, and no ¹⁴N in a molecule. Where water or a CH₃, NH₃ or NH₄ group turns, a measured coupling is an average, and can be far smaller.", "The remaining notes are on the crystal's structure and ground state.", "Without a U, the gap in r²SCAN+rVV10 of a compound with moments on an open d shell can be several times too narrow.", "r²SCAN+rVV10 can choose the wrong magnetic order, or give one to a crystal that really has none."], "caution": "Some of these results are doubtful; see the notes after them.", "structure": {"cell": {"a": 7.671, "b": 8.907, "c": 9.193, "alpha": 100.9, "beta": 94.89, "gamma": 110.02}, "sites": [["N", "2i", 0.0824, 0.3819, 0.7696], ["N", "2i", 0.1752, 0.2334, 0.1633], ["N", "2i", 0.198, 0.0433, 0.8576], ["H", "2i", 0.0366, 0.7691, 0.1529], ["H", "2i", 0.0664, 0.1728, 0.3496], ["H", "2i", 0.0539, 0.2206, 0.5706], ["H", "2i", 0.1236, 0.5608, 0.9628], ["H", "2i", 0.299, 0.7919, 0.8546], ["H", "2i", 0.2958, 0.3154, -0.0119], ["H", "2i", 0.3279, 0.8276, 0.2402], ["H", "2i", 0.3573, 0.7336, 0.5943], ["H", "2i", 0.3372, 0.0323, 0.2602], ["H", "2i", 0.4022, 0.9347, 0.0983], ["H", "2i", 0.436, 0.6755, 0.4022], ["H", "2i", 0.4686, 0.6039, 0.1377], ["Fe", "1a", 0, 0, 0], ["C", "2i", 0.113, 0.3492, 0.6282], ["C", "2i", 0.1504, 0.538, 0.8483], ["C", "2i", 0.1571, 0.2724, 0.3079], ["C", "2i", 0.2137, 0.4701, 0.5575], ["C", "2i", 0.2505, 0.6669, 0.7885], ["C", "2i", 0.2384, 0.0392, 0.7361], ["C", "2i", 0.2444, 0.4302, 0.4008], ["C", "2i", 0.2823, 0.6325, 0.642], ["C", "2i", 0.2856, 0.3522, 0.1052], ["C", "2i", 0.3059, 0.9155, 0.1797], ["C", "2i", 0.3599, 0.5511, 0.3374], ["C", "2i", 0.3801, 0.5113, 0.1886], ["O", "2i", 0.1173, 0.8536, 0.1026], ["S", "2i", 0.2915, 0.0269, 0.5688]], "relaxed_in": "r²SCAN+rVV10", "starting_structure": "a measured one from the Crystallography Open Database"}, "values": {"sites": {"N1": {"Vzz_1e21_V_per_m2": -8.26, "asymmetry": 0.26, "Vzz_axis": "at 59° to its shortest bond (to C)", "isotope": "14N", "quadrupole_coupling_size_MHz": 4.08, "highest_NQR_line_MHz": 3.33}, "N2": {"Vzz_1e21_V_per_m2": -7.47, "asymmetry": 0.22, "Vzz_axis": "at 58° to its shortest bond (to C)", "isotope": "14N", "quadrupole_coupling_size_MHz": 3.69, "highest_NQR_line_MHz": 2.97}, "N3": {"Vzz_1e21_V_per_m2": -2.85, "asymmetry": 0.06, "Vzz_axis": "towards a neighbouring C", "isotope": "14N", "quadrupole_coupling_size_MHz": 1.41, "highest_NQR_line_MHz": 1.08}, "H1": {"Vzz_1e21_V_per_m2": 2.22, "asymmetry": 0.22, "isotope": "2H", "quadrupole_coupling_size_MHz": 0.153, "highest_NQR_line_MHz": 0.124}, "H2": {"Vzz_1e21_V_per_m2": 2.81, "asymmetry": 0.09, "isotope": "2H", "quadrupole_coupling_size_MHz": 0.194, "highest_NQR_line_MHz": 0.15}, "H3": {"Vzz_1e21_V_per_m2": 2.75, "asymmetry": 0.11, "isotope": "2H", "quadrupole_coupling_size_MHz": 0.19, "highest_NQR_line_MHz": 0.148}, "H4": {"Vzz_1e21_V_per_m2": 2.84, "asymmetry": 0.07, "isotope": "2H", "quadrupole_coupling_size_MHz": 0.196, "highest_NQR_line_MHz": 0.151}, "H5": {"Vzz_1e21_V_per_m2": 2.88, "asymmetry": 0.06, "isotope": "2H", "quadrupole_coupling_size_MHz": 0.199, "highest_NQR_line_MHz": 0.152}, "H6": {"Vzz_1e21_V_per_m2": 2.8, "asymmetry": 0.08, "isotope": "2H", "quadrupole_coupling_size_MHz": 0.194, "highest_NQR_line_MHz": 0.149}, "H7": {"Vzz_1e21_V_per_m2": 2.75, "asymmetry": 0.08, "isotope": "2H", "quadrupole_coupling_size_MHz": 0.19, "highest_NQR_line_MHz": 0.146}, "H8": {"Vzz_1e21_V_per_m2": 2.82, "asymmetry": 0.07, "isotope": "2H", "quadrupole_coupling_size_MHz": 0.195, "highest_NQR_line_MHz": 0.149}, "H9": {"Vzz_1e21_V_per_m2": 2.73, "asymmetry": 0.08, "isotope": "2H", "quadrupole_coupling_size_MHz": 0.188, "highest_NQR_line_MHz": 0.145}, "H10": {"Vzz_1e21_V_per_m2": 2.76, "asymmetry": 0.09, "isotope": "2H", "quadrupole_coupling_size_MHz": 0.19, "highest_NQR_line_MHz": 0.147}, "H11": {"Vzz_1e21_V_per_m2": 2.78, "asymmetry": 0.06, "isotope": "2H", "quadrupole_coupling_size_MHz": 0.192, "highest_NQR_line_MHz": 0.147}, "H12": {"Vzz_1e21_V_per_m2": 2.89, "asymmetry": 0.06, "isotope": "2H", "quadrupole_coupling_size_MHz": 0.199, "highest_NQR_line_MHz": 0.152}, "Fe": {"Vzz_1e21_V_per_m2": 16.0, "asymmetry": 0.47}, "C1": {"Vzz_1e21_V_per_m2": 3.12, "asymmetry": 0.74}, "C2": {"Vzz_1e21_V_per_m2": 2.94, "asymmetry": 0.7}, "C3": {"Vzz_1e21_V_per_m2": 2.93, "asymmetry": 0.79}, "C4": {"Vzz_1e21_V_per_m2": 2.55, "asymmetry": 0.45}, "C5": {"Vzz_1e21_V_per_m2": 3.2, "asymmetry": 0.01}, "C6": {"Vzz_1e21_V_per_m2": -3.39, "asymmetry": 0.06}, "C7": {"Vzz_1e21_V_per_m2": 2.56, "asymmetry": 0.43}, "C8": {"Vzz_1e21_V_per_m2": 3.72, "asymmetry": 0.08}, "C9": {"Vzz_1e21_V_per_m2": 2.99, "asymmetry": 0.82}, "C10": {"Vzz_1e21_V_per_m2": 4.16, "asymmetry": 0.03}, "C11": {"Vzz_1e21_V_per_m2": 3.69, "asymmetry": 0.09}, "C12": {"Vzz_1e21_V_per_m2": 2.92, "asymmetry": 0.17}, "O": {"Vzz_1e21_V_per_m2": -15.5, "asymmetry": 0.92, "isotope": "17O", "quadrupole_coupling_size_MHz": 9.59, "highest_NQR_line_MHz": 2.57}, "S": {"Vzz_1e21_V_per_m2": 20.5, "asymmetry": 0.0, "isotope": "33S", "quadrupole_coupling_size_MHz": 34.3, "highest_NQR_line_MHz": 17.2}}}, "ground_state": {"method": "r²SCAN+rVV10", "program": "dft", "energy_above_hull_meV_per_atom": 222, "magnetic_order": "ferromagnetic", "kind_of_order_is_decided_in_this_method": false}, "notes_on_the_results": {"notes": ["By Löwdin's projections, N1's p orbital along the axis of Vzz holds 1.55 electrons, and the two across it 1.17 each on average; N2's p orbital along the axis of Vzz holds 1.57 electrons, and the two across it 1.18 each on average; N3's p orbital along the axis of Vzz holds 1.44 electrons, and the two across it 1.28 each on average. These counts move charge from anions to cations, so they compare only between sites with like neighbours, and to about 0.03 electron. In our tests such counts followed large changes of a gradient, but not always those of about 10%.", "Where the asymmetry is near 1, Vzz's sign and axis say little.", "The remaining notes are on the crystal's structure and ground state.", "Its volume ends 8% smaller and its cell's a ends 8% shorter than in the measured structure from which it began. The calculation leaves out thermal and zero-point expansion.", "The magnetic order is undecided, since the lowest states are too close to rank with confidence. The spins lie 7.7 Å or more apart and hardly couple, so they would be paramagnetic at all but the lowest temperatures."]}, "run_times": {"this_property": ["r²SCAN+rVV10 single point with electric field gradients, with its SCF unconverged (59 atoms, 80 k-points, spin-polarised): 6.8 min on 16 vCPUs (AMD EPYC).", "r²SCAN+rVV10 single point with electric field gradients (59 atoms, 80 k-points, spin-polarised): 99 s on 16 vCPUs (AMD EPYC).", "r²SCAN+rVV10 single point, with its SCF unconverged (59 atoms, 80 k-points, spin-polarised): 13 min on 16 vCPUs (Intel Xeon).", "r²SCAN+rVV10 single point (59 atoms, 80 k-points, spin-polarised): 9.9 min on 32 vCPUs (Intel Xeon).", "Together these used 11 vCPU-hours."]}}